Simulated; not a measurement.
{"material": "amorphous GeO₂ on Si₃Ge", "family": "amorphous insulators on silicon, germanium and other cubic channels", "design": {"channel": "Si3Ge", "host": "Ge", "guest": null, "share": 0.3, "nitrogen": 0}, "what": "one periodic stack of amorphous GeO₂ and Si₃Ge(001), with two interfaces", "formula": "Ge67O102Si64", "method": "A stack is periodic, with two abrupt interfaces on Si₃Ge(001), and has no native oxide, interlayer, hydrogen or fixed charge. The insulator has just enough extra anions to take the electrons of the faces' cut bonds. The channel is an unstrained, ordered cell of eight atoms, and not a random alloy. The insulator was melted and quenched between the faces by the learned potential PET-MAD, with every mass set to 25 u, under restraints that keep the channel whole, its back bonds free of anions, the anions apart and the film unpolarised. Then r²SCAN relaxed it for up to about eight steps at one k-point, with the channel's inner planes held, and lined up the two sides by the potentials at their atoms. The insulator's edges are medians over 6 cells of the glass alone, which PET-MAD quenched and r²SCAN relaxed. They are from PBE0 with 1/ε∞ of exact exchange, in one snapshot of PET-MAD's zero-point and 300 K vibrations. The channel's edges are HSE06's at r²SCAN's lattice, with the valence edge raised as spin–orbit coupling raises r²SCAN's. The code is our DFT code, but for the channel's lattice and spin–orbit shift and the glass's ε∞, which are VASP's.", "check_against_measurements": {"summary": "This method failed its check, against internal photoemission from one group on 12 channels and photoemission from seven groups on silicon. Between channels, a change in the insulator's conduction edge over the channel's valence edge was 0.68 eV off (root mean square), where 0.5 was allowed and predicting no change gives 0.70. A change of insulator was 0.69 eV off for electrons, against 0.64, and 0.87 for holes, against 0.92. Without silica, both were about twice as far off as predicting no change. Against internal photoemission, the conduction edges of insulators other than silica lay 0.5 eV too low on silicon, on average, and 0.5 eV too high on germanium. Barriers for holes were 0.7 eV too high on average, and Al₂O₃'s and HfO₂'s on silicon 0.9 to 2.3 eV too high. Nine of the alloy channels weren't compared, SiGe among them. The channel's gap, which the barrier for electrons subtracts, is unchecked, as are the density, the permittivity and the bonds.", "properties": {}}, "caveats": ["The potential feels no long-range field, and it sets where the ions near the interface end up, and so the interface's dipole. Melting eight pairs again in r²SCAN moved their mean barriers by up to 0.7 eV, and the standard errors leave that out.", "A stack has a gap if r²SCAN gives it over 0.3 eV at its one k-point. The others are averaged in, and the mean is unsound if they are the majority.", "By our own rule, a cell is partly crystallised if its cations' strongest Bragg peak is over half a perfect crystal's. Glassy ones have 0.15 to 0.4 of it, and some lie between.", "The hybrid's gaps of these glasses can miss those of real films by about 2 eV either way. Silica's is 9.9 eV against a measured 8.9 (Afanas'ev and Stesmans, 2000)."], "this_stack": {"electron_barrier_ev": 0.223, "hole_barrier_ev": 5.507, "r2scan_gap_at_one_k_point_ev": 0.037}, "mean_of_all_stacks": {"electron_barrier_ev": 1.039, "hole_barrier_ev": 4.691, "percent_with_a_gap": 50.0}, "partly_crystallised": false, "strongest_bragg_peak_of_the_cations": 0.192, "mean_atom_of_the_channel_faces": {"bonds_to_insulator_anions": 2.25, "bonds_to_insulator_cations": 0.0, "bonds_along_the_face": 0.0, "share_with_under_four_bonds": 0.0}, "largest_force_left_ev_angstrom": 0.211, "quench_ps": 14.7, "structure_from_learned_potential": {"lattice_angstrom": [[10.99, 0.0, 0.0], [0.0, 10.99, 0.0], [0.0, 0.0, 33.124]], "sites_fractional": [["Si", 0.9621, 0.0867, 0.4255], ["Si", 0.2178, 0.2265, 0.4171], ["Si", 0.9773, 0.489, 0.4179], ["Si", 0.2479, 0.7923, 0.4042], ["Si", 0.4658, 0.9819, 0.4145], ["Si", 0.7825, 0.2904, 0.4416], ["Si", 0.492, 0.5843, 0.435], ["Si", 0.7274, 0.736, 0.4127], ["Ge", 0.1159, 0.3739, 0.3763], ["Si", 0.3672, 0.129, 0.3749], ["Ge", 0.094, 0.905, 0.3716], ["Si", 0.3709, 0.6327, 0.376], ["Ge", 0.6902, 0.3049, 0.3743], ["Si", 0.8572, 0.1449, 0.3647], ["Ge", 0.6169, 0.8786, 0.3741], ["Si", 0.8785, 0.6314, 0.375], ["Si", 0.0028, 0.253, 0.3294], ["Ge", 0.2489, 0.0018, 0.3306], ["Si", 0.0007, 0.7518, 0.3316], ["Ge", 0.2502, 0.4994, 0.3344], ["Si", 0.5042, 0.2454, 0.3353], ["Ge", 0.7463, 0.9959, 0.33], ["Si", 0.4972, 0.7477, 0.332], ["Ge", 0.7547, 0.4944, 0.3349], ["Si", 0.1236, 0.1264, 0.2903], ["Si", 0.3764, 0.3736, 0.2903], ["Si", 0.1236, 0.6264, 0.2903], ["Si", 0.3764, 0.8736, 0.2903], ["Si", 0.6236, 0.1264, 0.2903], ["Si", 0.8764, 0.3736, 0.2903], ["Si", 0.6236, 0.6264, 0.2903], ["Si", 0.8764, 0.8736, 0.2903], ["Si", 0.9986, 0.0014, 0.2498], ["Si", 0.2514, 0.2486, 0.2498], ["Si", 0.9986, 0.5014, 0.2498], ["Si", 0.2514, 0.7486, 0.2498], ["Si", 0.4986, 0.0014, 0.2498], ["Si", 0.7514, 0.2486, 0.2498], ["Si", 0.4986, 0.5014, 0.2498], ["Si", 0.7514, 0.7486, 0.2498], ["Ge", 0.1236, 0.3736, 0.2083], ["Si", 0.3764, 0.1264, 0.2083], ["Ge", 0.1236, 0.8736, 0.2083], ["Si", 0.3764, 0.6264, 0.2083], ["Ge", 0.6236, 0.3736, 0.2083], ["Si", 0.8764, 0.1264, 0.2083], ["Ge", 0.6236, 0.8736, 0.2083], ["Si", 0.8764, 0.6264, 0.2083], ["Si", 0.9986, 0.2486, 0.1659], ["Ge", 0.2514, 0.0014, 0.1659], ["Si", 0.9986, 0.7486, 0.1659], ["Ge", 0.2514, 0.5014, 0.1659], ["Si", 0.4986, 0.2486, 0.1659], ["Ge", 0.7514, 0.0014, 0.1659], ["Si", 0.4986, 0.7486, 0.1659], ["Ge", 0.7514, 0.5014, 0.1659], ["Si", 0.1236, 0.1264, 0.1244], ["Si", 0.3764, 0.3736, 0.1244], ["Si", 0.1236, 0.6264, 0.1244], ["Si", 0.3764, 0.8736, 0.1244], ["Si", 0.6236, 0.1264, 0.1244], ["Si", 0.8764, 0.3736, 0.1244], ["Si", 0.6236, 0.6264, 0.1244], ["Si", 0.8764, 0.8736, 0.1244], ["Si", 0.9998, 0.9956, 0.0821], ["Si", 0.2579, 0.2417, 0.0844], ["Si", 0.0025, 0.4961, 0.0852], ["Si", 0.2498, 0.7505, 0.0815], ["Si", 0.4997, 0.9985, 0.0833], ["Si", 0.753, 0.2503, 0.0829], ["Si", 0.5001, 0.4993, 0.0819], ["Si", 0.7519, 0.7507, 0.0837], ["Ge", 0.1218, 0.3567, 0.0458], ["Si", 0.3809, 0.1213, 0.0407], ["Ge", 0.1086, 0.857, 0.0367], ["Si", 0.3796, 0.6297, 0.0401], ["Ge", 0.627, 0.3706, 0.0394], ["Si", 0.8835, 0.1299, 0.042], ["Ge", 0.6216, 0.8729, 0.0407], ["Si", 0.893, 0.6352, 0.0469], ["Si", 0.0245, 0.2262, 0.9976], ["Ge", 0.231, 0.0123, 0.9986], ["Si", 0.0589, 0.7089, 0.98], ["Ge", 0.232, 0.5013, 0.0071], ["Si", 0.5273, 0.2177, 0.9982], ["Ge", 0.7423, 0.0175, 0.0014], ["Si", 0.5274, 0.7269, 0.9968], ["Ge", 0.7559, 0.5245, 0.005], ["Ge", 0.5831, 0.3901, 0.4959], ["O", 0.6618, 0.4837, 0.5301], ["O", 0.6221, 0.3195, 0.5956], ["O", 0.3962, 0.7473, 0.7243], ["O", 0.4148, 0.9195, 0.6189], ["O", 0.2822, 0.6294, 0.8067], ["O", 0.5239, 0.0195, 0.8021], ["Ge", 0.8609, 0.6052, 0.9201], ["O", 0.5599, 0.1135, 0.6479], ["Ge", 0.0579, 0.0942, 0.5258], ["O", 0.8645, 0.4127, 0.4383], ["O", 0.7444, 0.1057, 0.5842], ["O", 0.997, 0.6087, 0.6565], ["O", 0.0654, 0.932, 0.5391], ["Ge", 0.2228, 0.8545, 0.9206], ["Ge", 0.3194, 0.6531, 0.8594], ["Ge", 0.4126, 0.4037, 0.9379], ["O", 0.5603, 0.9642, 0.5429], ["O", 0.3092, 0.7996, 0.8803], ["O", 0.827, 0.7969, 0.6842], ["Ge", 0.214, 0.4043, 0.5843], ["O", 0.6305, 0.1231, 0.9831], ["O", 0.4664, 0.3193, 0.522], ["O", 0.2017, 0.0351, 0.6152], ["O", 0.437, 0.66, 0.4729], ["O", 0.2119, 0.6397, 0.5186], ["O", 0.7972, 0.4967, 0.9551], ["O", 0.4751, 0.6259, 0.8688], ["Ge", 0.1036, 0.6638, 0.4803], ["O", 0.899, 0.9235, 0.755], ["O", 0.1795, 0.8966, 0.749], ["O", 0.0561, 0.8196, 0.8201], ["Ge", 0.6343, 0.0907, 0.7737], ["O", 0.8581, 0.3097, 0.866], ["Ge", 0.7069, 0.5911, 0.7356], ["O", 0.1963, 0.3918, 0.7684], ["O", 0.4605, 0.2651, 0.9573], ["O", 0.2754, 0.4448, 0.9587], ["Ge", 0.0507, 0.0732, 0.616], ["Ge", 0.9949, 0.5394, 0.7046], ["O", 0.2096, 0.57, 0.8858], ["O", 0.0013, 0.1513, 0.5747], ["O", 0.675, 0.9946, 0.7339], ["O", 0.0496, 0.074, 0.7978], ["O", 0.3568, 0.4658, 0.5934], ["O", 0.7751, 0.1119, 0.8053], ["O", 0.6277, 0.6316, 0.4238], ["O", 0.6195, 0.2883, 0.8412], ["O", 0.728, 0.8616, 0.6015], ["Ge", 0.9656, 0.5649, 0.6066], ["Ge", 0.9846, 0.8213, 0.8683], ["O", 0.127, 0.13, 0.9829], ["O", 0.976, 0.7397, 0.4997], ["O", 0.6471, 0.6437, 0.9987], ["Ge", 0.5623, 0.6373, 0.9142], ["O", 0.8934, 0.1795, 0.7354], ["O", 0.0927, 0.5052, 0.5824], ["O", 0.1943, 0.7829, 0.5921], ["O", 0.516, 0.4466, 0.4518], ["O", 0.9629, 0.4755, 0.9061], ["Ge", 0.6869, 0.4595, 0.5822], ["O", 0.8131, 0.9615, 0.9565], ["Ge", 0.8818, 0.8601, 0.4835], ["O", 0.2739, 0.9656, 0.8233], ["O", 0.9605, 0.961, 0.4529], ["O", 0.8084, 0.0293, 0.6652], ["Ge", 0.5415, 0.3728, 0.764], ["O", 0.9635, 0.123, 0.9029], ["Ge", 0.6736, 0.1934, 0.622], ["Ge", 0.1298, 0.2896, 0.6717], ["Ge", 0.4423, 0.9881, 0.5083], ["Ge", 0.1385, 0.9363, 0.7982], ["Ge", 0.8273, 0.8889, 0.6413], ["O", 0.3586, 0.8812, 0.4199], ["O", 0.9406, 0.7064, 0.5819], ["O", 0.7734, 0.2644, 0.6581], ["Ge", 0.9097, 0.0705, 0.7746], ["O", 0.6022, 0.5684, 0.608], ["O", 0.0197, 0.3845, 0.691], ["O", 0.8403, 0.4715, 0.5968], ["O", 0.3383, 0.1026, 0.5221], ["O", 0.0197, 0.1594, 0.6617], ["O", 0.8751, 0.1791, 0.4526], ["Ge", 0.377, 0.0785, 0.8127], ["O", 0.0995, 0.6026, 0.7388], ["O", 0.0572, 0.5309, 0.4575], ["O", 0.7134, 0.7388, 0.7562], ["O", 0.3404, 0.8675, 0.5103], ["O", 0.6025, 0.5957, 0.6955], ["O", 0.3896, 0.9966, 0.7015], ["O", 0.2134, 0.3204, 0.5393], ["Ge", 0.7075, 0.9674, 0.5608], ["Ge", 0.3031, 0.2981, 0.7465], ["Ge", 0.8659, 0.1651, 0.6845], ["O", 0.0889, 0.5739, 0.9962], ["O", 0.8195, 0.9389, 0.5247], ["O", 0.2835, 0.2747, 0.4588], ["Ge", 0.2956, 0.8703, 0.7154], ["O", 0.1839, 0.2985, 0.623], ["O", 0.2344, 0.2301, 0.7035], ["Ge", 0.0839, 0.4839, 0.871], ["O", 0.3919, 0.3913, 0.8859], ["O", 0.5346, 0.5028, 0.9423], ["O", 0.3324, 0.1594, 0.7702], ["O", 0.7102, 0.1004, 0.8919], ["Ge", 0.3558, 0.7111, 0.5144], ["O", 0.6157, 0.2337, 0.7532], ["O", 0.0495, 0.5146, 0.8199], ["O", 0.2911, 0.9667, 0.9501], ["O", 0.9641, 0.2945, 0.9594], ["O", 0.3933, 0.1627, 0.8564], ["O", 0.4036, 0.6696, 0.6447], ["O", 0.209, 0.8397, 0.672], ["O", 0.9339, 0.7118, 0.9547], ["O", 0.714, 0.6579, 0.901], ["Ge", 0.2615, 0.8879, 0.6253], ["O", 0.9449, 0.6723, 0.8763], ["Ge", 0.3275, 0.2565, 0.5089], ["O", 0.5841, 0.8472, 0.6746], ["Ge", 0.4624, 0.3036, 0.8507], ["O", 0.7651, 0.7955, 0.4562], ["Ge", 0.4469, 0.5949, 0.6002], ["O", 0.5002, 0.7483, 0.9484], ["O", 0.1828, 0.7404, 0.9551], ["O", 0.0834, 0.9014, 0.9004], ["Ge", 0.499, 0.7109, 0.6851], ["O", 0.1858, 0.7466, 0.4463], ["O", 0.9784, 0.9211, 0.6183], ["O", 0.6895, 0.2844, 0.4795], ["Ge", 0.9733, 0.2858, 0.9057], ["Ge", 0.0479, 0.8209, 0.5755], ["O", 0.6455, 0.4893, 0.7705], ["Ge", 0.7462, 0.2072, 0.8561], ["O", 0.1035, 0.1361, 0.4287], ["Ge", 0.8432, 0.0218, 0.9093], ["O", 0.4296, 0.3773, 0.7258], ["O", 0.5067, 0.0194, 0.4609], ["O", 0.1091, 0.3252, 0.8797], ["O", 0.8554, 0.9142, 0.8702], ["Ge", 0.7704, 0.8641, 0.7302], ["O", 0.4414, 0.6856, 0.5575], ["O", 0.8473, 0.5311, 0.7228], ["Ge", 0.4937, 0.9761, 0.6616], ["Ge", 0.1635, 0.5409, 0.7846], ["O", 0.4337, 0.3719, 0.8037]]}, "structure_after_r2scan": {"lattice_angstrom": [[10.99, 0.0, 0.0], [0.0, 10.99, 0.0], [0.0, 0.0, 33.124]], "sites_fractional": [["Si", 0.9486, 0.1045, 0.4264], ["Si", 0.2068, 0.2359, 0.4164], ["Si", 0.9689, 0.503, 0.4177], ["Si", 0.2414, 0.8018, 0.4048], ["Si", 0.4583, 0.9912, 0.414], ["Si", 0.7708, 0.3127, 0.442], ["Si", 0.4852, 0.602, 0.4352], ["Si", 0.7237, 0.7393, 0.4123], ["Ge", 0.1068, 0.3832, 0.3765], ["Si", 0.3602, 0.1375, 0.375], ["Ge", 0.0863, 0.9117, 0.3725], ["Si", 0.3636, 0.6419, 0.3762], ["Ge", 0.688, 0.3106, 0.3741], ["Si", 0.852, 0.1492, 0.3648], ["Ge", 0.6127, 0.8858, 0.3754], ["Si", 0.8745, 0.6399, 0.3735], ["Si", 0.0018, 0.2528, 0.3297], ["Ge", 0.2474, 0.0022, 0.3309], ["Si", 0.0027, 0.7553, 0.331], ["Ge", 0.2493, 0.5016, 0.3342], ["Si", 0.5034, 0.2479, 0.3351], ["Ge", 0.7465, 0.9965, 0.3302], ["Si", 0.4972, 0.7502, 0.3323], ["Ge", 0.7538, 0.4956, 0.3345], ["Si", 0.1236, 0.1264, 0.2903], ["Si", 0.3764, 0.3736, 0.2903], ["Si", 0.1236, 0.6264, 0.2903], ["Si", 0.3764, 0.8736, 0.2903], ["Si", 0.6236, 0.1264, 0.2903], ["Si", 0.8764, 0.3736, 0.2903], ["Si", 0.6236, 0.6264, 0.2903], ["Si", 0.8764, 0.8736, 0.2903], ["Si", 0.9986, 0.0014, 0.2498], ["Si", 0.2514, 0.2486, 0.2498], ["Si", 0.9986, 0.5014, 0.2498], ["Si", 0.2514, 0.7486, 0.2498], ["Si", 0.4986, 0.0014, 0.2498], ["Si", 0.7514, 0.2486, 0.2498], ["Si", 0.4986, 0.5014, 0.2498], ["Si", 0.7514, 0.7486, 0.2498], ["Ge", 0.1236, 0.3736, 0.2083], ["Si", 0.3764, 0.1264, 0.2083], ["Ge", 0.1236, 0.8736, 0.2083], ["Si", 0.3764, 0.6264, 0.2083], ["Ge", 0.6236, 0.3736, 0.2083], ["Si", 0.8764, 0.1264, 0.2083], ["Ge", 0.6236, 0.8736, 0.2083], ["Si", 0.8764, 0.6264, 0.2083], ["Si", 0.9986, 0.2486, 0.1659], ["Ge", 0.2514, 0.0014, 0.1659], ["Si", 0.9986, 0.7486, 0.1659], ["Ge", 0.2514, 0.5014, 0.1659], ["Si", 0.4986, 0.2486, 0.1659], ["Ge", 0.7514, 0.0014, 0.1659], ["Si", 0.4986, 0.7486, 0.1659], ["Ge", 0.7514, 0.5014, 0.1659], ["Si", 0.1236, 0.1264, 0.1244], ["Si", 0.3764, 0.3736, 0.1244], ["Si", 0.1236, 0.6264, 0.1244], ["Si", 0.3764, 0.8736, 0.1244], ["Si", 0.6236, 0.1264, 0.1244], ["Si", 0.8764, 0.3736, 0.1244], ["Si", 0.6236, 0.6264, 0.1244], ["Si", 0.8764, 0.8736, 0.1244], ["Si", 0.9974, 0.9975, 0.0822], ["Si", 0.2562, 0.2432, 0.0847], ["Si", 0.0038, 0.4953, 0.0858], ["Si", 0.2472, 0.753, 0.0819], ["Si", 0.4979, 0.0001, 0.0836], ["Si", 0.7514, 0.2511, 0.0833], ["Si", 0.4986, 0.501, 0.0824], ["Si", 0.7491, 0.7541, 0.0837], ["Ge", 0.1209, 0.3584, 0.0457], ["Si", 0.3774, 0.1223, 0.0412], ["Ge", 0.107, 0.8614, 0.037], ["Si", 0.3774, 0.6326, 0.0412], ["Ge", 0.6228, 0.3706, 0.0402], ["Si", 0.8798, 0.1312, 0.0421], ["Ge", 0.6183, 0.8755, 0.0402], ["Si", 0.8817, 0.6248, 0.049], ["Si", 0.0211, 0.2285, 0.999], ["Ge", 0.2281, 0.0163, 0.9997], ["Si", 0.0555, 0.7167, 0.9819], ["Ge", 0.2293, 0.5077, 0.0088], ["Si", 0.5217, 0.2206, 0.9996], ["Ge", 0.7372, 0.0213, 0.0023], ["Si", 0.5238, 0.7267, 0.9981], ["Ge", 0.7483, 0.5211, 0.0048], ["Ge", 0.5678, 0.4098, 0.497], ["O", 0.64, 0.5079, 0.5315], ["O", 0.6094, 0.3334, 0.593], ["O", 0.3695, 0.7707, 0.7224], ["O", 0.3958, 0.9408, 0.6172], ["O", 0.2704, 0.6416, 0.8067], ["O", 0.5101, 0.0426, 0.8004], ["Ge", 0.8547, 0.6142, 0.922], ["O", 0.5444, 0.1334, 0.6465], ["Ge", 0.0388, 0.1252, 0.5236], ["O", 0.8552, 0.4345, 0.4403], ["O", 0.7349, 0.1205, 0.5836], ["O", 0.9958, 0.6168, 0.6553], ["O", 0.0461, 0.9645, 0.5393], ["Ge", 0.2142, 0.8616, 0.921], ["Ge", 0.3104, 0.6623, 0.8593], ["Ge", 0.4063, 0.4092, 0.9392], ["O", 0.544, 0.9952, 0.5436], ["O", 0.2983, 0.8092, 0.8798], ["O", 0.8148, 0.8199, 0.6855], ["Ge", 0.1899, 0.431, 0.581], ["O", 0.6252, 0.1271, 0.9839], ["O", 0.4537, 0.3326, 0.5229], ["O", 0.1843, 0.0633, 0.6121], ["O", 0.4452, 0.6934, 0.4721], ["O", 0.2134, 0.6455, 0.5174], ["O", 0.7897, 0.4995, 0.9546], ["O", 0.4656, 0.6332, 0.8696], ["Ge", 0.1004, 0.6761, 0.4809], ["O", 0.8877, 0.9397, 0.7596], ["O", 0.1554, 0.9158, 0.7464], ["O", 0.0512, 0.8273, 0.8212], ["Ge", 0.6268, 0.1117, 0.7745], ["O", 0.8361, 0.3242, 0.8725], ["Ge", 0.6894, 0.6136, 0.7357], ["O", 0.1862, 0.4107, 0.7664], ["O", 0.4534, 0.2709, 0.9591], ["O", 0.2707, 0.456, 0.9596], ["Ge", 0.0316, 0.1, 0.6132], ["Ge", 0.9774, 0.5565, 0.7044], ["O", 0.2032, 0.5757, 0.8856], ["O", 0.9835, 0.1827, 0.5726], ["O", 0.6654, 0.0123, 0.7354], ["O", 0.0431, 0.0848, 0.8013], ["O", 0.3302, 0.4892, 0.5949], ["O", 0.7616, 0.1319, 0.8085], ["O", 0.6255, 0.6327, 0.4239], ["O", 0.6026, 0.298, 0.8445], ["O", 0.704, 0.8831, 0.6036], ["Ge", 0.948, 0.5872, 0.6056], ["Ge", 0.977, 0.8331, 0.869], ["O", 0.1205, 0.1301, 0.9836], ["O", 0.9799, 0.7605, 0.5033], ["O", 0.6429, 0.6433, 0.9992], ["Ge", 0.5552, 0.6425, 0.9147], ["O", 0.8839, 0.1959, 0.7375], ["O", 0.0674, 0.531, 0.5762], ["O", 0.1726, 0.8079, 0.589], ["O", 0.4898, 0.4664, 0.4552], ["O", 0.9591, 0.4868, 0.9079], ["Ge", 0.6677, 0.4783, 0.583], ["O", 0.8034, 0.9637, 0.9565], ["Ge", 0.8735, 0.8702, 0.4843], ["O", 0.2708, 0.9691, 0.8177], ["O", 0.941, 0.9821, 0.4555], ["O", 0.7922, 0.0517, 0.6657], ["Ge", 0.5311, 0.392, 0.765], ["O", 0.9482, 0.1342, 0.9053], ["Ge", 0.662, 0.2099, 0.6207], ["Ge", 0.1091, 0.3122, 0.6701], ["Ge", 0.4279, 0.0068, 0.5075], ["Ge", 0.1267, 0.9458, 0.7974], ["Ge", 0.8112, 0.9109, 0.6417], ["O", 0.3516, 0.8913, 0.4205], ["O", 0.9186, 0.7331, 0.585], ["O", 0.7578, 0.2841, 0.6568], ["Ge", 0.9021, 0.0898, 0.7775], ["O", 0.578, 0.5778, 0.6109], ["O", 0.0021, 0.3991, 0.6953], ["O", 0.8199, 0.4965, 0.5981], ["O", 0.3218, 0.1206, 0.5198], ["O", 0.006, 0.1792, 0.6614], ["O", 0.8653, 0.2021, 0.4531], ["Ge", 0.3607, 0.0943, 0.809], ["O", 0.0757, 0.62, 0.7409], ["O", 0.0518, 0.5462, 0.4568], ["O", 0.7029, 0.7575, 0.7578], ["O", 0.3288, 0.8847, 0.5127], ["O", 0.5778, 0.6196, 0.6978], ["O", 0.3699, 0.0194, 0.6997], ["O", 0.1996, 0.3419, 0.5376], ["Ge", 0.6911, 0.9822, 0.561], ["Ge", 0.291, 0.3167, 0.7435], ["Ge", 0.85, 0.188, 0.6859], ["O", 0.0865, 0.5829, 0.9992], ["O", 0.8002, 0.9348, 0.5262], ["O", 0.2707, 0.2924, 0.4575], ["Ge", 0.2723, 0.8951, 0.7125], ["O", 0.1477, 0.3312, 0.6203], ["O", 0.2291, 0.2619, 0.6979], ["Ge", 0.077, 0.4897, 0.8717], ["O", 0.3757, 0.3954, 0.8878], ["O", 0.5326, 0.5038, 0.9407], ["O", 0.3099, 0.1764, 0.7673], ["O", 0.6951, 0.1054, 0.8936], ["Ge", 0.351, 0.7283, 0.5124], ["O", 0.6082, 0.2552, 0.754], ["O", 0.0402, 0.5217, 0.8211], ["O", 0.2859, 0.9704, 0.9509], ["O", 0.9618, 0.304, 0.9619], ["O", 0.3682, 0.1764, 0.8533], ["O", 0.3836, 0.6915, 0.6439], ["O", 0.1871, 0.8691, 0.6686], ["O", 0.9253, 0.7153, 0.959], ["O", 0.7075, 0.6674, 0.9027], ["Ge", 0.2406, 0.915, 0.6216], ["O", 0.9387, 0.6851, 0.879], ["Ge", 0.314, 0.2753, 0.5076], ["O", 0.5621, 0.8687, 0.6745], ["Ge", 0.4454, 0.3139, 0.851], ["O", 0.7687, 0.79, 0.4565], ["Ge", 0.4268, 0.6142, 0.6], ["O", 0.4919, 0.7489, 0.9499], ["O", 0.1738, 0.7431, 0.9535], ["O", 0.0749, 0.9125, 0.9016], ["Ge", 0.477, 0.734, 0.6847], ["O", 0.1875, 0.7623, 0.4492], ["O", 0.9592, 0.9475, 0.6163], ["O", 0.6801, 0.3106, 0.4809], ["Ge", 0.9601, 0.2968, 0.9082], ["Ge", 0.0252, 0.8455, 0.5728], ["O", 0.6338, 0.5096, 0.771], ["Ge", 0.73, 0.2176, 0.8593], ["O", 0.0926, 0.1481, 0.4304], ["Ge", 0.8302, 0.0299, 0.91], ["O", 0.4211, 0.3958, 0.7265], ["O", 0.4987, 0.0299, 0.4608], ["O", 0.0939, 0.3304, 0.8799], ["O", 0.8486, 0.9266, 0.8699], ["Ge", 0.7628, 0.8835, 0.7324], ["O", 0.4333, 0.7005, 0.5566], ["O", 0.8248, 0.553, 0.7178], ["Ge", 0.475, 0.9977, 0.6598], ["Ge", 0.149, 0.5561, 0.7847], ["O", 0.4234, 0.388, 0.8046]]}, "definitions": "The barrier for holes is the channel's valence edge less the insulator's, and that for electrons is the insulator's conduction edge less the channel's. By our own rule, the glass's valence edge passes over one filled level for every 20 anions, which in oxides usually puts it 0.2 to 0.7 eV under the highest, and with nitrogen can put it further. Its conduction edge passes over up to as many empty levels that are spread over fewer than ten atoms.", "run_times": ["r²SCAN and HSE06 on the channel's crystal in our DFT code (8 atoms): 120 s on 16 vCPUs (Intel Xeon).", "melt, quench and vibrations of the glass with PET-MAD, 6 runs (114 atoms): 2,234 to 2,953 s each on 4 vCPUs (AMD EPYC).", "r²SCAN relaxation of the glass in our DFT code, 6 runs (114 atoms): 148 to 634 s each on 16 vCPUs (AMD EPYC, Intel Xeon).", "levels of the glass in our DFT code, once with HSE06 and twice with dielectric-dependent PBE0, 6 runs (114 atoms): 408 to 4,064 s each on 16 vCPUs (AMD EPYC, Intel Xeon).", "melt and quench of the insulator on the channel with PET-MAD, 10 runs (233 atoms): 774 to 1,993 s each on 16 vCPUs (AMD EPYC, Intel Xeon).", "r²SCAN relaxation of the stack in our DFT code, 10 runs (233 atoms): 230 to 455 s each on 16 vCPUs (AMD EPYC, Intel Xeon)."]}